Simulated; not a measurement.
{"series": "MoSe₂ on WSe₂, parallel", "what_changes": "the density of added electrons", "about": "These values are gathered from the members' own records, and the series may have further members that aren't given here. A pair of members is compared in the methods that have both. The methods disagree on it if two put it in opposite orders, each by more than any stated margin, and it's otherwise too close to tell if one is within that margin. Signs are counted likewise. A percentage is null where the mean size is within the margin. Agreement between methods doesn't show that they're right.", "quantities": [{"quantity": "the potential's step in the first hollow (AbA BcB), in mV", "methods_and_checks": ["Plane-wave PAW DFT in VASP, for free-standing layers with static nuclei, each in its method's own structure. Each layer's type of structure is assumed, and it may never have been made in that form. A stacking's letters are its planes' sites from the bottom, with capitals for the anions and a space between layers. A step is the electrostatic potential in the vacuum above less that below. With carriers, r²SCAN+rVV10's steps are 38% off those measured in bilayers over one gate, and mostly too high. The atoms are held."], "members": [{"member": "−3×10¹³ electrons/cm²", "r²SCAN+rVV10": -119.9, "LDA": -119.8}, {"member": "−1×10¹³ electrons/cm²", "r²SCAN+rVV10": -96.6, "LDA": -115.7}, {"member": "−0.3×10¹³ electrons/cm²", "r²SCAN+rVV10": -87.2, "LDA": -114.1}, {"member": "0×10¹³ electrons/cm²", "r²SCAN+rVV10": -82.9, "LDA": -113.4}, {"member": "+0.3×10¹³ electrons/cm²", "r²SCAN+rVV10": -109.1, "LDA": -118.0}, {"member": "+1×10¹³ electrons/cm²", "r²SCAN+rVV10": -162.1, "LDA": -127.8}, {"member": "+3×10¹³ electrons/cm²", "r²SCAN+rVV10": -237.2, "LDA": -150.3}], "agreement": {"margin": 0.5, "all methods": {"on_each_member's_sign": {"agree": 7, "disagree": 0}, "on_each_pair's_order": {"agree": 14, "disagree": 7}}, "LDA against r²SCAN+rVV10": {"on_each_member's_sign": {"agree": 7, "disagree": 0}, "on_each_pair's_order": {"agree": 21, "disagree": 0}, "mean_difference": 5.13, "mean_absolute_difference_as_percent_of_the_mean_size": 23.1, "mean_absolute_difference_in_changes_between_members_as_percent_of_their_mean_size": 77.6}}}, {"quantity": "the potential's step in the second hollow (AbA CaC), in mV", "methods_and_checks": ["Plane-wave PAW DFT in VASP, for free-standing layers with static nuclei, each in its method's own structure. Each layer's type of structure is assumed, and it may never have been made in that form. A stacking's letters are its planes' sites from the bottom, with capitals for the anions and a space between layers. A step is the electrostatic potential in the vacuum above less that below. With carriers, r²SCAN+rVV10's steps are 38% off those measured in bilayers over one gate, and mostly too high. The atoms are held."], "members": [{"member": "−3×10¹³ electrons/cm²", "r²SCAN+rVV10": -61.4, "LDA": -13.4}, {"member": "−1×10¹³ electrons/cm²", "r²SCAN+rVV10": -15.4, "LDA": 10.8}, {"member": "−0.3×10¹³ electrons/cm²", "r²SCAN+rVV10": 3.9, "LDA": 19.1}, {"member": "0×10¹³ electrons/cm²", "r²SCAN+rVV10": 12.9, "LDA": 22.6}, {"member": "+0.3×10¹³ electrons/cm²", "r²SCAN+rVV10": -14.2, "LDA": 11.7}, {"member": "+1×10¹³ electrons/cm²", "r²SCAN+rVV10": -73.3, "LDA": -12.2}, {"member": "+3×10¹³ electrons/cm²", "r²SCAN+rVV10": -185.2, "LDA": -69.9}], "agreement": {"margin": 0.5, "all methods": {"on_each_member's_sign": {"agree": 4}, "on_each_pair's_order": {"agree": 17, "disagree": 4}}, "LDA against r²SCAN+rVV10": {"on_each_member's_sign": {"agree": 5, "disagree": 2}, "on_each_pair's_order": {"agree": 20}, "mean_difference": 43.1, "mean_absolute_difference_as_percent_of_the_mean_size": 82.3, "mean_absolute_difference_in_changes_between_members_as_percent_of_their_mean_size": 54.1}}}, {"quantity": "the energy of the second hollow (AbA CaC) over the first hollow (AbA BcB), in meV per cell", "methods_and_checks": ["Plane-wave PAW DFT in VASP, for free-standing layers with static nuclei, each in its method's own structure. Each layer's type of structure is assumed, and it may never have been made in that form. A stacking's letters are its planes' sites from the bottom, with capitals for the anions and a space between layers. A step is the electrostatic potential in the vacuum above less that below. With carriers, r²SCAN+rVV10's steps are 38% off those measured in bilayers over one gate, and mostly too high. The atoms are held."], "members": [{"member": "−3×10¹³ electrons/cm²", "r²SCAN+rVV10": 0.78, "LDA": 1.66}, {"member": "−1×10¹³ electrons/cm²", "r²SCAN+rVV10": 0.95, "LDA": 1.72}, {"member": "−0.3×10¹³ electrons/cm²", "r²SCAN+rVV10": 1.02, "LDA": 1.73}, {"member": "0×10¹³ electrons/cm²", "r²SCAN+rVV10": 1.05, "LDA": 1.74}, {"member": "+0.3×10¹³ electrons/cm²", "r²SCAN+rVV10": 0.93, "LDA": 1.64}, {"member": "+1×10¹³ electrons/cm²", "r²SCAN+rVV10": 0.67, "LDA": 1.42}, {"member": "+3×10¹³ electrons/cm²", "r²SCAN+rVV10": 0.19, "LDA": 0.91}], "agreement": {"margin": 0.05, "all methods": {"on_each_member's_sign": {"agree": 7, "disagree": 0}, "on_each_pair's_order": {"disagree": 6, "too_close_to_tell": 5}}, "LDA against r²SCAN+rVV10": {"on_each_member's_sign": {"agree": 7, "disagree": 0}, "on_each_pair's_order": {"agree": 16, "disagree": 0, "too_close_to_tell": 5}, "mean_difference": 0.747, "mean_absolute_difference_as_percent_of_the_mean_size": 93.6, "mean_absolute_difference_in_changes_between_members_as_percent_of_their_mean_size": 21.2}}}, {"quantity": "the energy of the bridge over the first hollow (AbA BcB), in meV per cell"}]}